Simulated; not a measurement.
{"formula": "NaSrTbCl6", "space_group": "P-31c", "property": "effective masses", "method": {"name": "r²SCAN+rVV10 without spin–orbit coupling or phonons, as the bare bands' conductivity masses, averaged over each edge's carriers at 300 K", "program": "Our DFT code and BoltzTraP2 26.3.1"}, "notes": ["A carrier's mass is the harmonic mean over directions.", "The distance to the next band is the least at one k-point, among the states within 0.1 eV of the edge.", "Real 4f levels, which are left out, can lie within the gap, and then take the place of a band edge.", "The remaining notes are on the crystal's structure and ground state.", "Tb is calculated as trivalent, with its 4f electrons held in the core, so their moment and levels are left out. Its PAW file is pslibrary's, regenerated with an added f projector that was set by agreement with VASP.", "The gap in r²SCAN+rVV10 is usually too narrow, but the 4f levels that are left out, above all Pr's and Tb's, can really lie inside a wide gap, and make the real one narrower still."], "caution": "Some of these results are doubtful; see the notes after them.", "values": {"electron_mass_mₑ": 2.0, "electron_masses_by_direction_mₑ": {"in the ab plane": 1.7, "along c": 3.0}, "electron_density_of_states_mass_mₑ": 3.8, "effective_density_of_conduction_states_at_300_K_per_cm3": 1.8e+20, "conduction_bottom_at": "M", "distance_to_the_next_conduction_band_eV": 0.01, "hole_mass_mₑ": 4.3, "hole_masses_by_direction_mₑ": {"in the ab plane": 16, "along c": 1.8}, "hole_density_of_states_mass_mₑ": 6.6, "effective_density_of_valence_states_at_300_K_per_cm3": 4.3e+20, "valence_top_at": "Γ", "distance_to_the_next_valence_band_eV": 0.0}, "structure": {"cell": {"a": 6.893, "c": 12.424}, "sites": [["Na", "2c", "1/3", "2/3", 0.25], ["Sr", "2b", 0, 0, 0], ["Tb", "2d", "2/3", "1/3", 0.25], ["Cl", "12i", 0.0114, 0.3555, 0.6291]], "relaxed_in": "r²SCAN+rVV10", "starting_structure": "a calculated one from the Alexandria database"}, "ground_state": {"method": "r²SCAN+rVV10", "program": "our DFT code", "energy_above_hull_meV_per_atom": 30, "magnetic_order_without_4f_moments": "none"}, "notes_on_the_results": {"on_the_method": {"known_error": "We have no test on bands as narrow as its holes', whose masses depend strongly on the functional, and whose real carriers often hop as small polarons."}}, "run_times": {"this_property": ["Our DFT code, r²SCAN+rVV10 single point with band energies, 5 runs (18 atoms, 32 k-points): from 8 s (bands at 24 k-points) to 37 s (bands at 320 k-points) on 16 vCPUs, summing to 1.7 min.", "BoltzTraP2, band interpolation and Boltzmann transport (18 atoms, 16 bands, 350 irreducible k-points): 7 s on 4 vCPUs (AMD EPYC).", "Together these used 28 vCPU-minutes."]}}